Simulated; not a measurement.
{"subject": "Segregation of Ag to the coincidence interface of Cu(111) with W(110)", "series": ["Guests at the coincidence interface of Cu(111) with W(110), in which the guest changes", "Ag at the interfaces of Cu (fcc), in which the other material or the faces that meet changes"], "method": "Plane-wave PAW r²SCAN, at a cutoff of 450 eV, with no spin–orbit coupling, zero-point energy or entropy. The periodic cell has 184 sites and one guest for every 1.11 nm² of the interface, 8.8 Å from its images. Its size is fixed, and its second interface, whose atoms are held, is 12.6 Å away across the Cu. The learned potential PET-MAD proposed forms at the interface from 25 starts. r²SCAN relaxed 6 of those forms, mostly the likeliest to be lowest. The perfect crystal, in a cell of 108 sites, was searched likewise. The starts had the guest both on sites and in holes, and an atom that it replaces goes to the perfect crystal. A guest beside a vacancy wasn't tried, and a large one may lie lower there. Nor was it tried on the sites of the W or inside that, where it may lie lower. Relaxations ran to 0.015 eV/Å, looser than the program's default, on 3 k-points with a Gaussian smearing of 0.25 eV. Each energy is a single point on 24 k-points, at a smearing of 0.15 eV, with a search for lower electronic states, extrapolated to no smearing. In those the program solves a few k-points and interpolates to the rest, which isn't its default, and the search's trials take a coarser mesh. The other cells' meshes are about as dense. The other methods are such single points on r²SCAN's lowest structures, scaled to their own volume of Cu: PBEsol (360 eV, lengths × 0.9964) and RPBE (360 eV, lengths × 1.0269). Neighbours are an element's atoms up to 1.25 times as far as its nearest. A segregation energy is a form's energy less that of the guest's lowest form in the perfect crystal, so a negative one means that the interface binds it. Whether the guest would dissolve or precipitate isn't tested.", "known_errors": "In our tests on 6 cases at interfaces, twice the area moved the lowest segregation energy by 0.04 eV on average (8% of the mean size, and at most 0.11 eV), and the change in the work of separation by 0.07 eV on average (8% of the mean size, and at most 0.18 eV). Harder searches on other potentials found a form over 0.05 eV lower, in the bulk or at the interface, in none of 20 random cases, and on the faces in 4 of 20. None of those tests had a compound wire or SiO2. ", "lab_check": "Too few measurements could be compared to pass or fail our segregation energies at interfaces. Against the only one, a loosely measured enthalpy at Al's interface with Al₂O₃, r²SCAN bound the guest too weakly, by 57% of the measured size.", "clean_interface": {"method": "r²SCAN", "surface_cells_of_wire_and_partner": [10, 8], "angle_between_their_shortest_lattice_vectors_deg": 5.3, "wire_strain_percent": 0, "partner_principal_strains_percent": [-0.3, -2.3], "wire_thickness_A": 12.6, "partner_thickness_A": 9.0, "wire_atoms_in_a_full_layer": 20, "wire_atoms_added_at_the_interface": 0, "wires_outer_layers": [{"atoms": 20, "spacing_from_the_partners_first_layer_A": 2.25}], "pairs_across_the_interface": {"Cu-W": {"shortest_A": 2.62, "within_3.53_A": {"pairs_per_nm2": 57.8, "mean_A": 2.87}}}, "work_of_separation_J_m2": 3.78, "work_of_parting_one_layer_within_the_wire_J_m2": 3.18, "found_by": "learned potentials' searches over translations and the number of the wire's atoms, with the lowest forms relaxed in r²SCAN. The orientation and termination were chosen, and the interface was kept sharp."}, "in_the_perfect_crystal": [{"form": "in place of Cu", "r²SCAN": {"site_without_the_guest": {"neighbours": "12 Cu at a mean 2.53 Å", "Voronoi_volume_A3": 11.4}, "guest_to_neighbours_A": {"Cu": [2.59, 2.59, 2.59, 2.59, 2.59, 2.59, 2.59, 2.59, 2.59, 2.59, 2.59, 2.59]}, "guest_Voronoi_volume_A3": 12.3, "largest_move_of_the_host_A": 0.06, "guest_Bader_charge_e": -0.17}}], "at_the_interface": [{"form": "in place of Cu, 3.1 Å from the plane", "such_places_per_nm2": 3.61, "r²SCAN": {"site_without_the_guest": {"neighbours": "12 Cu at a mean 2.54 Å", "Voronoi_volume_A3": 11.6}, "guest_to_neighbours_A": {"Cu": [2.57, 2.57, 2.58, 2.6, 2.6, 2.6, 2.6, 2.61, 2.61, 2.62, 2.63, 2.72]}, "guest_Voronoi_volume_A3": 12.5, "largest_move_of_the_host_A": 0.13, "guest_Bader_charge_e": -0.17, "segregation_energy_eV": -0.07}}, {"form": "in place of Cu, 3.2 Å from the plane", "such_places_per_nm2": 3.61, "r²SCAN": {"site_without_the_guest": {"neighbours": "12 Cu at a mean 2.54 Å", "Voronoi_volume_A3": 11.5}, "guest_to_neighbours_A": {"Cu": [2.56, 2.57, 2.58, 2.58, 2.59, 2.59, 2.61, 2.61, 2.61, 2.62, 2.63, 2.68]}, "guest_Voronoi_volume_A3": 12.4, "largest_move_of_the_host_A": 0.14, "guest_Bader_charge_e": -0.17, "segregation_energy_eV": -0.04}}, {"form": "in place of Cu, 3.2 Å from the plane", "such_places_per_nm2": 3.61, "r²SCAN": {"site_without_the_guest": {"neighbours": "12 Cu at a mean 2.53 Å", "Voronoi_volume_A3": 11.4}, "guest_to_neighbours_A": {"Cu": [2.56, 2.56, 2.56, 2.57, 2.58, 2.58, 2.59, 2.6, 2.62, 2.62, 2.64, 2.67]}, "guest_Voronoi_volume_A3": 12.4, "largest_move_of_the_host_A": 0.14, "guest_Bader_charge_e": -0.18, "segregation_energy_eV": 0.0}}, {"form": "in place of Cu, 3.2 Å from the plane (the tightest site)", "such_places_per_nm2": 3.61, "r²SCAN": {"site_without_the_guest": {"neighbours": "12 Cu at a mean 2.53 Å", "Voronoi_volume_A3": 11.4}, "guest_to_neighbours_A": {"Cu": [2.55, 2.56, 2.57, 2.58, 2.58, 2.59, 2.59, 2.61, 2.61, 2.61, 2.63, 2.64]}, "guest_Voronoi_volume_A3": 12.3, "largest_move_of_the_host_A": 0.13, "guest_Bader_charge_e": -0.18, "segregation_energy_eV": 0.01}}, {"form": "in place of Cu, 3.2 Å from the plane", "such_places_per_nm2": 3.61, "r²SCAN": {"site_without_the_guest": {"neighbours": "12 Cu at a mean 2.53 Å", "Voronoi_volume_A3": 11.4}, "guest_to_neighbours_A": {"Cu": [2.55, 2.56, 2.56, 2.56, 2.58, 2.59, 2.59, 2.6, 2.6, 2.61, 2.63, 2.68]}, "guest_Voronoi_volume_A3": 12.3, "largest_move_of_the_host_A": 0.1, "guest_Bader_charge_e": -0.18, "segregation_energy_eV": 0.02}}, {"form": "in place of Cu, 1.1 Å from the plane (the roomiest site)", "such_places_per_nm2": 3.61, "r²SCAN": {"site_without_the_guest": {"neighbours": "9 Cu at a mean 2.55 Å and 3 W at a mean 2.78 Å", "Voronoi_volume_A3": 12.4}, "guest_to_neighbours_A": {"Cu": [2.53, 2.53, 2.59, 2.61, 2.61, 2.63, 2.64, 2.64, 2.66], "W": [2.75, 2.86, 2.97]}, "guest_Voronoi_volume_A3": 13.4, "largest_move_of_the_host_A": 0.16, "guest_Bader_charge_e": -0.28, "segregation_energy_eV": 0.11}}], "lowest_form": {"segregation_energy_eV": {"r²SCAN": -0.07, "PBEsol": -0.07, "RPBE": -0.17}, "agreement": "The methods agree on the sign. In r²SCAN, PBEsol and RPBE the interface binds the guest. They span 0.10 eV, or 59% of the largest."}, "cohesion": {"method": "The cell is parted between its two materials by 13 Å of vacuum, with a dipole correction, and relaxed. The change in the work of separation is the guest's energy on the faces less that in its lowest form at the interface (Rice and Wang's measure), so a positive one strengthens it and a negative one embrittles it. This is ideal brittle parting, with no plasticity, and it matters only as far as the guest gathers there. r²SCAN relaxed 4 of the potential's forms on the faces. The two materials stay joined at the cell's second interface.", "lab_check": "This sort missed its lab check, of the sign of a guest's effect on adhesion. With the guest in the lowest form that counted on either face, r²SCAN (in some cases r²SCAN+rVV10) had the right sign in 12 of 13 cases where it lowers a measured adhesion, and in 6 of 11 where it raises one (3 of 11 before we found values on oxides' faces unsound, and stopped counting them). With the guest kept on the wire's face those were 9 of 13 and 9 of 11. Most of the measurements are loose, and a bare face can be far more reactive than a real one.", "doubts": ["Some of these results are doubtful; see the notes after them."], "with_the_guest_on_the_face_of_the_wire": {"form": "in place of Cu, 0.3 Å beyond the outermost plane of the face of Cu", "r²SCAN": {"site_without_the_guest": {"neighbours": "9 Cu at a mean 2.52 Å"}, "guest_off_that_site_A": 0.31, "guest_to_neighbours_A": {"Cu": [2.61, 2.61, 2.61, 2.61, 2.62, 2.62, 2.74, 2.74, 2.75]}, "largest_move_of_the_host_A": 0.07, "guest_Bader_charge_e": -0.13, "change_in_work_function_eV": -0.01, "segregation_energy_eV": -0.6}, "change_in_work_of_separation_eV_per_guest": {"r²SCAN": -0.53, "PBEsol": -0.48, "RPBE": -0.36}, "at_this_coverage": {"r²SCAN": {"J_m2": -0.08, "percent_of_the_clean_work": -2.0}}, "agreement": "The methods agree on the sign. In r²SCAN, PBEsol and RPBE it lowers the work of this parting, which isn't the easiest. They span 0.17 eV, or 32% of the largest."}, "with_the_guest_on_the_face_of_the_other_material": {"form": "added, 2.2 Å beyond the outermost plane of the face of W", "r²SCAN": {"guest_to_neighbours_A": {"W": [2.74, 2.74, 3.08, 3.09]}, "largest_move_of_the_host_A": 0.05, "guest_Bader_charge_e": -0.18, "change_in_work_function_eV": -0.41, "segregation_energy_eV": -0.62}, "change_in_work_of_separation_eV_per_guest": {"r²SCAN": -0.55, "PBEsol": -0.46}, "at_this_coverage": {"r²SCAN": {"J_m2": -0.08, "percent_of_the_clean_work": -2.1}}}, "notes_on_the_results": {"doubts": ["The clean Cu parts more easily within itself, so this isn't where the joint would break, and its own atoms may also gain by staying on the other face."]}}, "structure": {"about": "The lowest form at the interface, relaxed in r²SCAN, in Å, from the guest outwards. The interface is normal to z.", "cell": [[0.0, 8.758, 0.0], [-12.641, 0.0, 0.0], [0.0, 0.73, 21.605]], "atoms": "Ag 0.00 0.00 0.00; Cu 1.35 -0.62 2.09; Cu -1.32 -0.53 2.14; Cu 1.30 2.22 -0.05; Cu 1.28 0.67 -2.15; Cu -1.31 2.24 -0.02; Cu -1.31 0.68 -2.14; Cu -1.31 -2.25 -0.03; Cu -2.61 -0.05 -0.05; Cu 2.61 -0.10 -0.09; Cu 1.31 -2.27 -0.05; Cu -0.01 -1.55 -2.13; Cu 0.01 1.71 2.12; Cu 0.01 -2.69 2.09; Cu 2.54 1.42 1.95; Cu -0.02 2.85 -2.09; Cu -2.56 1.55 2.01; Cu -2.55 -1.54 -2.11; Cu 2.52 -1.56 -2.14; W 0.12 0.23 4.30; Cu -2.56 -2.83 2.03; Cu 3.83 2.05 -0.12; Cu 2.53 2.83 -2.15; Cu -2.56 2.85 -2.12; Cu -3.82 -0.81 1.97; Cu -3.84 2.09 -0.09; Cu 0.00 -4.38 -0.02; Cu 2.56 -2.96 1.98; Cu -0.03 1.40 -4.17; Cu 3.82 -0.95 1.97; Cu 3.80 0.61 -2.18; Cu 1.23 -0.80 -4.18; Cu -3.83 0.63 -2.15; Cu -1.29 -0.79 -4.17; Cu -1.28 -3.73 -2.09; Cu 1.25 -3.74 -2.11; Cu -3.84 -2.29 -0.09; Cu 3.83 -2.33 -0.11; Cu 1.30 3.79 2.03; Cu -1.29 3.87 2.08; W -1.45 -1.97 4.30; W 1.70 -1.95 4.28; Cu 2.57 4.30 -0.09; Cu -2.57 4.34 -0.05; Cu 5.08 -0.18 -0.11; Cu 2.50 1.37 -4.22; Cu -2.55 1.39 -4.19; Cu -5.10 -0.15 -0.11; Cu -0.03 -2.99 -4.17; W -1.46 2.42 4.29; W 1.70 2.44 4.26; W -3.04 0.25 4.26; W 3.28 0.28 4.24; Cu 3.79 3.44 1.97; Cu 5.05 1.14 2.01; Cu -5.05 1.22 1.97; Cu -3.80 3.56 1.96; Cu 1.23 3.57 -4.17; Cu -1.29 3.59 -4.16; Cu -2.55 -2.99 -4.17; Cu 5.05 -1.59 -2.19; Cu 3.76 -0.85 -4.24; Cu -3.81 -0.82 -4.20; Cu 2.49 -3.01 -4.20; Cu -5.08 -1.58 -2.18; Cu -3.82 -3.75 -2.15; Cu 3.79 -3.76 -2.18; W 0.12 -4.15 4.29; Cu 5.05 2.79 -2.19; Cu -5.08 2.80 -2.18; Cu -0.05 -0.01 -6.24; Cu -5.05 -3.17 1.98; Cu 5.06 -3.25 2.02; W -4.61 -1.91 4.25; Cu 5.07 4.20 -0.11; Cu 6.31 2.01 -0.11; Cu -5.10 4.22 -0.11; W -3.04 -4.13 4.26; Cu 3.77 3.54 -4.24; W -1.46 0.25 6.52; Cu 6.30 0.60 -2.19; Cu -3.81 3.56 -4.21; Cu 1.20 2.15 -6.24; Cu -6.31 -1.07 2.02; Cu 2.47 -0.10 -6.26; Cu 5.03 1.33 -4.26; Cu 1.20 -2.23 -6.23; W 4.86 -1.89 4.25; Cu -2.54 -0.04 -6.24; W 1.70 0.26 6.51; Cu -1.29 2.18 -6.24; Cu 6.31 -2.37 -0.10; W -4.61 2.47 4.24; Cu -1.29 -2.20 -6.24; Cu -5.08 1.35 -4.24; W 3.29 -4.10 4.25; W 0.12 -1.95 6.52; W 4.86 2.49 4.25; W 0.12 2.44 6.52; Cu 5.03 -3.05 -4.26; Cu -5.08 -3.03 -4.24; Cu -6.31 3.31 2.02; W -3.04 -1.93 6.51; W -6.19 0.31 4.25; W 3.28 -1.92 6.50; W -3.04 2.45 6.51; Cu 3.74 2.03 -6.30; Cu -3.80 2.10 -6.26; Cu -0.05 -4.39 -6.24; Cu 6.29 -0.86 -4.26; Cu -3.80 -2.28 -6.25; Cu 6.30 -3.78 -2.19; W 3.28 2.46 6.50; Cu 3.74 -2.35 -6.29; W -1.46 -4.13 6.52; W 1.70 -4.13 6.51; W -4.62 0.28 6.50; Cu -2.53 -4.42 -6.23; Cu 2.46 -4.48 -6.25; Cu 5.02 -0.19 -6.33; Cu -5.08 -0.16 -6.29; W 4.86 0.29 6.49; Cu 6.29 3.52 -4.26; Cu 1.22 0.77 -8.31; Cu -0.04 -1.32 -8.36; Cu -1.31 0.87 -8.36; W -6.19 -4.07 4.25; W 0.12 0.25 8.78; Cu 2.47 -1.59 -8.30; Cu -2.57 -1.42 -8.31; Cu -0.04 3.06 -8.36; W -4.62 -4.10 6.50; W 4.86 -4.09 6.49; Cu 2.47 2.79 -8.30; W -1.46 -1.94 8.78; Cu 1.22 -3.61 -8.31; W 1.70 -1.93 8.77; Cu 6.29 2.00 -6.33; Cu -3.82 0.60 -8.30; Cu -1.31 -3.51 -8.36; Cu 3.72 0.43 -8.36; W -6.20 -1.90 6.49; Cu -2.57 2.96 -8.31; W -1.46 2.44 8.78; Cu 6.29 -2.38 -6.33; W 1.70 2.45 8.77; Cu -5.08 -4.53 -6.29; Cu 5.02 -4.57 -6.33; W -3.04 0.26 8.77; W -6.20 2.48 6.49; W 3.28 0.28 8.76; Cu -3.82 -3.78 -8.30; W 0.12 4.63 8.78; Cu -5.07 -1.76 -8.36; Cu 3.72 -3.95 -8.36; Cu 5.00 -1.87 -8.42; W -4.62 -1.91 8.76; Cu 5.00 2.51 -8.42; Cu -5.07 2.62 -8.36; W 4.86 -1.90 8.75; W -4.62 2.46 8.76; W 4.86 2.48 8.75; W -3.04 4.64 8.77; W 3.28 4.65 8.76; Cu 6.29 0.32 -8.42; W -1.47 -0.50 -10.59; W 0.12 1.69 -10.59; W -6.20 0.29 8.75; W 1.70 -0.48 -10.58; W 0.12 -2.69 -10.59; W -3.05 1.71 -10.58; W 3.28 1.74 -10.60; Cu 6.29 -4.06 -8.42; W -3.05 -2.67 -10.58; W -1.47 3.88 -10.59; W 1.70 3.90 -10.58; W 3.28 -2.64 -10.60; W -4.63 -0.45 -10.60; W 4.86 -0.42 -10.63; W -6.20 4.67 8.75; W -4.63 3.93 -10.60; W 4.86 3.95 -10.63; W -6.21 1.76 -10.63; W -6.21 -2.61 -10.63"}, "run_times": ["relaxations with the learned potential PET-MAD, which propose the guest's sites, 3 runs (108 to 184 atoms): 132 to 274 s each on 16 vCPUs (AMD EPYC, Intel Xeon).", "r²SCAN relaxation, 4 runs (108 to 109 atoms): 87 to 290 s each on 8 vCPUs (AMD EPYC).", "r²SCAN single point, with a search for lower electronic states, in the DFT code, 8 runs (108 to 184 atoms): 354 to 1,943 s each on 16 vCPUs (AMD EPYC, AMD EPYC 9755, Intel Xeon, Intel Xeon 6975P-C).", "r²SCAN single point, with a search for lower electronic states, in the DFT code (108 atoms): 40 s on one H200.", "PBEsol stresses of the perfect crystal, for its lattice, in the DFT code (1 atoms): 4 s on 16 vCPUs (AMD EPYC).", "PBEsol single point, with a search for lower electronic states, in the DFT code, 2 runs (108 atoms): 292 to 319 s each on 8 vCPUs (AMD EPYC).", "RPBE stresses of the perfect crystal, for its lattice, in the DFT code (1 atoms): 5 s on 16 vCPUs (AMD EPYC).", "RPBE single point, with a search for lower electronic states, in the DFT code, 2 runs (108 atoms): 348 to 466 s each on 8 vCPUs (AMD EPYC).", "r²SCAN relaxation, 8 runs (184 atoms): 123 to 350 s each on 16 vCPUs (AMD EPYC, AMD EPYC 9755, Intel Xeon, Intel Xeon 6975P-C).", "r²SCAN relaxation, 6 runs (184 to 185 atoms): 12 to 18 s each on one H100.", "PBEsol single point, with a search for lower electronic states, in the DFT code, 5 runs (184 to 185 atoms): 34 to 48 s each on one H100.", "PBEsol single point, with a search for lower electronic states, in the DFT code (184 atoms): 606 s on 16 vCPUs (AMD EPYC).", "RPBE single point, with a search for lower electronic states, in the DFT code, 5 runs (184 to 185 atoms): 33 to 42 s each on one H100.", "RPBE single point, with a search for lower electronic states, in the DFT code (184 atoms): 711 s on 16 vCPUs (AMD EPYC).", "r²SCAN single point, with a search for lower electronic states, in the DFT code (184 atoms): 1,166 s on 32 vCPUs (AMD EPYC).", "r²SCAN single point, with a search for lower electronic states, in the DFT code, 3 runs (184 to 185 atoms): 78 to 86 s each on one H100."]}